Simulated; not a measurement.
{"formula": "PuTaN3", "space_group": "Pnma", "property": "band gap", "method": {"name": "HSE06, without phonons or spin–orbit coupling", "program": "dft", "known_error": "We have no test on such magnets, and in our tests on four magnetic dioxides of actinides HSE06 missed the measured gap by 0.3 eV on average."}, "notes": ["Whether the gap is direct is judged in the zone of the magnetic cell, which is twice as large as the crystal's primitive cell and folds its bands.", "Spin–orbit coupling, which is left out, splits a partly filled f shell, and may change this gap markedly.", "The remaining notes are on the crystal's structure and ground state.", "A partly filled 5f shell has several states in r²SCAN, and a calculation can end in one that is up to 0.1 eV per atom above the lowest, with another gap and another ranking of the magnetic orders.", "r²SCAN puts the filled 5f levels of plutonium too high and the empty ones too low, so the real gap may be much wider than r²SCAN's.", "r²SCAN can choose the wrong magnetic order, or give one to a crystal that really has none."], "caution": "The crystal's structure or ground state is in some doubt; see the notes after the results.", "values": {"band_gap_eV": 1.44, "gap_type": "direct", "least_direct_gap_eV": 1.44, "band_gap_with_spin_orbit_eV": null}, "structure": {"cell": {"a": 5.706, "b": 7.914, "c": 5.506}, "sites": [["Pu", "4c", 0.053, 0.25, 0.4937], ["Ta", "4a", 0, 0, 0], ["N", "4c", 0.4647, 0.25, 0.6001], ["N", "8d", 0.187, 0.5494, 0.6853]], "relaxed_in": "r²SCAN", "starting_structure": "a guess, made by putting other elements into another crystal's structure, and relaxing or resizing it with learned potentials"}, "ground_state": {"method": "r²SCAN", "program": "dft", "energy_above_hull_meV_per_atom": 0, "band_gap_eV": 0.7, "band_gap_with_spin_orbit_eV": 0.7, "magnetic_order": "antiferromagnetic"}, "notes_on_the_results": {"notes": ["HSE06 with spin–orbit coupling isn't set up here for magnets. The change that the coupling makes in r²SCAN would leave a gap of 1.44 eV, but what it does to this partly filled shell there needn't hold in HSE06.", "The remaining notes are on the crystal's structure and ground state.", "The ground state's moments on plutonium are the spins alone, without the orbital moments that spin–orbit coupling brings. The real moments on plutonium, and their order, may be quite different, or they may vanish.", "The ground state's band edges weren't searched for again with spin–orbit coupling, so its gap with that may be too wide."]}, "run_times": {"this_property": ["HSE06 single point with band energies, 2 runs (40 atoms, 18 k-points, bands at 8 k-points, spin-polarised): 22 to 24 min each on 32 vCPUs (Intel Xeon).", "PBEsol+U single point, 2 runs (40 atoms, 9 k-points, spin-polarised): 36 to 67 s each on 4 vCPUs (Intel Xeon).", "PBEsol+U search for the lowest filling of the orbitals (40 atoms, 9 k-points, spin-polarised, light settings): 5.7 min on 4 vCPUs (Intel Xeon).", "Together these used 25 vCPU-hours."]}}